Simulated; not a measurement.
{"formula": "MnCO3", "space_group": "R-3c", "property": "relaxed structure and ground state", "method": {"name": "PBEsol", "program": "dft", "in_general": "The crystal is relaxed with density functional theory in a plane-wave PAW code, using PBEsol, a GGA functional, with spin. DFT starts from a learned potential's guess (PET-MAD or PET-OMat) where that lies near the starting structure, and from the starting structure too where the guess goes far. A few collinear magnetic orders are tried wherever a moment survives, and the relaxation keeps the starting symmetry unless such an order lowers it. All this is at 0 K, for perfectly ordered crystals, without zero-point energy, spin–orbit coupling, a Hubbard U or long-range dispersion forces."}, "structure": {"cell": {"a": 4.743, "c": 15.385}, "sites": [["Mn", "6b", 0, 0, 0], ["C", "6a", 0, 0, 0.25], ["O", "18e", 0.2723, 0, 0.25]], "relaxed_in": "PBEsol", "starting_structure": "a measured one from the Crystallography Open Database", "before_relaxation": {"space_group": "R-3c", "cell": {"a": 4.773, "c": 15.642}, "sites": [["Mn", "6b", 0, 0, 0], ["C", "6a", 0, 0, 0.25], ["O", "18e", 0.2695, 0, 0.25]]}}, "values": {"volume_Å3_per_atom": 9.99, "density_g_per_cm3": 3.82, "formation_energy_eV_per_atom": -1.432, "band_gap_eV": 2.1, "least_direct_gap_eV": 2.13, "magnetic_order": "antiferromagnetic", "net_spin_moment_μB_per_formula_unit": 0.0, "largest_atomic_spin_moment_μB": 4.11}, "measured": ["Measured at an unlisted temperature: a = 4.773 Å and c = 15.642 Å (Maslen et al., Acta Crystallographica B, 1995; COD 2101387). The relaxed volume is 2.9% smaller. In the measured cell, the relaxed fractional coordinates put every atom within 0.02 Å of its measured place."], "notes_on_the_results": {"notes": ["Relaxed MnCO₃: space group R-3c, 10 atoms in the primitive cell, 9.99 Å³ per atom, 3.82 g/cm³", "Neighbours: Mn has 6 O at 2.16 Å [MnO₆ octahedron]. C has 3 O at 1.29 Å. O has 1 C at 1.29 Å and 2 Mn at 2.16 Å. The shortest Mn–Mn distance is 3.75 Å.", "Formation energy: −1.432 eV per atom, from α-Mn (space group I-43m, taken as ferrimagnetic, unlike the real metal), graphite (space group P6_3/mmc) and O₂ molecules.", "Magnetism: antiferromagnetic, with no net moment. Spins are opposed in all of the Mn–Mn pairs at 3.75 Å and in none at 4.74 Å. The spins form alternating (001) layers, 2.6 Å apart. The moments within atomic spheres, whose radii are about 0.4 of each atom's shortest bond and so grow with it, are Mn ±4.11 μB.", "This is the lowest state found from six collinear starts. On the structure relaxed from parallel spins, rougher runs with fewer k-points give the states these energies in meV per Mn, by the share of Mn–Mn pairs that are opposed: this order (all at 3.76 Å and none at 4.76 Å), −49; 2/3 at 3.76 Å and 2/3 at 4.76 Å, −34; half at 3.76 Å and 2/3 at 4.76 Å, −31; 1/3 at 3.76 Å and 2/3 at 4.76 Å, −27; parallel, 0. With each relaxed and with the full k-points, this state lies 50 meV per Mn below parallel spins. The list leaves out further states, from −25 up.", "Band gap (PBEsol): 2.10 eV, indirect, from the zone-boundary point k = (0.5, 0, 0.5) to the zone-boundary point k = (0, 0, 1.5). The least direct gap is 2.13 eV, at the zone-boundary point k = (0, 0, 1.5). Here k is in the reciprocal axes of the conventional cell."]}, "run_times": {"this_calculation": ["PBEsol single point, 9 runs (spin-polarised): from 3 s (10 atoms, 4×4×4 k-mesh, light settings) to 21 s (10 atoms, 432 k-points) on 4 vCPUs (Intel Xeon), summing to 92 s.", "PBEsol relaxation, 2 runs (10 atoms, 108 k-points, spin-polarised): 26 s (4 steps) and 27 s (5 steps) on 4 vCPUs (Intel Xeon).", "PBEsol single point with band energies (10 atoms, 432 k-points, bands at 140 k-points, spin-polarised): 4 s on 16 vCPUs (AMD EPYC).", "PBEsol single point with band energies (10 atoms, 432 k-points, bands at 51 k-points, spin-polarised): 27 s on 4 vCPUs (Intel Xeon).", "Together these used 13 vCPU-minutes."]}}